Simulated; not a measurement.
{"formula": "AgCoS2", "space_group": "R-3m", "property": "band gap", "method": {"name": "HSE06, without phonons or spin–orbit coupling, but for the values that name the coupling", "program": "dft", "known_error": "In our tests on eight compounds of Cr, Fe, Co or Ni without moments, HSE06's gap was always wider than the measured one, by 0.5 to 2.3 eV, about as much as it lay above plain r²SCAN's."}, "notes": ["If this gap lies between the filled and the empty d levels of Co, HSE06 may overstate it, since in pyrite it sets such levels over 1 eV farther apart than GW does (Zhang and Jiang, 2021, Front. Chem. 9, 747972).", "HSE06's band edges were sought on its k-mesh, at points where the ground state's bands lie at or near their edges, and where its own levels pointed to a narrower gap. So a place that symmetry doesn't fix is usually taken from those bands, and is only rough.", "Coordinates of k are in the reciprocal axes of the conventional cell."], "structure": {"cell": {"a": 3.349, "c": 21.201}, "sites": [["Ag", "3a", 0, 0, 0], ["Co", "3b", 0, 0, 0.5], ["S", "6c", 0, 0, 0.1125]], "relaxed_in": "r²SCAN", "starting_structure": "a calculated one from the Open Quantum Materials Database"}, "values": {"band_gap_eV": 1.28, "gap_type": "indirect", "valence_top_at": "zone-boundary point k = (0, 0, 1.5)", "conduction_bottom_at": "near k = (0, 0.3, 0.87)", "least_direct_gap_eV": 2.5, "least_direct_gap_at": "near k = (0, 0.25, 1.25)", "band_gap_with_spin_orbit_eV": 1.23}, "ground_state": {"method": "r²SCAN", "program": "dft", "energy_above_hull_meV_per_atom": 0, "band_gap_eV": 0.63, "magnetic_order": "none"}, "notes_on_the_results": {"notes": ["The gap with spin–orbit coupling is HSE06's, less the 0.05 eV that the coupling takes from the gap in r²SCAN on this structure."]}, "run_times": {"this_property": ["HSE06 single point with band energies (4 atoms, 256 k-points, bands at 5 k-points): 12 s on 16 vCPUs (AMD EPYC).", "r²SCAN+SOC single point with band energies (4 atoms, 256 k-points, with a search for the band edges over many further k-points): 9 s on 4 vCPUs (AMD EPYC).", "Together these used 3.8 vCPU-minutes.", "Of these, the runs added for a study of the band edges with spin–orbit coupling (methods run: r²SCAN+SOC) used 36 vCPU-seconds.", "A calculation may also rest on runs that weren't added for it."]}}